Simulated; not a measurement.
{"formula": "TlThBr5", "space_group": "Immm", "property": "electric field gradients and quadrupole couplings", "method": {"name": "r²SCAN+rVV10", "program": "dft", "known_error": "In our tests on 74 crystals, 83 quadrupole couplings of various elements lay typically 10% from the measured ones, and within 25% four times in five, though small ones can be far off."}, "notes": ["The gradients are for atoms at rest. Vzz is the tensor's principal value of largest size. A coupling is the size of eQVzz/h, for the isotope's tabulated quadrupole moment Q (Stone, IAEA, INDC(NDS)-0833, 2021). A site's number counts its element's sites in the structure's order.", "Spin–orbit coupling is left out, which can move the gradients at and beside Tl and Th. In our tests it moved some heavy elements' by next to nothing, and Bi's in Bi₂Se₃ by over half.", "We haven't compared a gradient at Tl and Th with measurement, so the known error doesn't cover it.", "The remaining notes are on the crystal's structure and ground state.", "Without spin–orbit coupling, the gap in r²SCAN+rVV10 of a halide of Tl or Pb is typically about 10% too narrow.", "With spin–orbit coupling a gap in r²SCAN+rVV10 is usually too narrow, so it needn't be nearer the real one than the gap without."], "values": {"sites": {"Tl": {"Vzz_1e21_V_per_m2": 8.84, "asymmetry": 0.47}, "Th": {"Vzz_1e21_V_per_m2": 29.9, "asymmetry": 0.12, "isotope": "229Th", "quadrupole_coupling_size_MHz": 2245, "highest_NQR_line_MHz": 671}, "Br1": {"Vzz_1e21_V_per_m2": 16.6, "asymmetry": 0.27, "Vzz_axis": "along a (towards a neighbouring Th)", "isotope": "79Br", "quadrupole_coupling_size_MHz": 124, "highest_NQR_line_MHz": 62.7}, "Br2": {"Vzz_1e21_V_per_m2": -9.59, "asymmetry": 0.07, "Vzz_axis": "along c", "isotope": "79Br", "quadrupole_coupling_size_MHz": 71.6, "highest_NQR_line_MHz": 35.8}, "Br3": {"Vzz_1e21_V_per_m2": 10.4, "asymmetry": 0.33, "Vzz_axis": "along c (towards a neighbouring Th)", "isotope": "79Br", "quadrupole_coupling_size_MHz": 77.3, "highest_NQR_line_MHz": 39.3}}}, "structure": {"cell": {"a": 5.795, "b": 9.232, "c": 11.994}, "sites": [["Tl", "2a", 0, 0, 0], ["Th", "2c", 0.5, 0.5, 0], ["Br", "2d", 0.5, 0, 0.5], ["Br", "4h", 0, 0.3047, 0.5], ["Br", "4i", 0, 0, 0.2679]], "relaxed_in": "r²SCAN+rVV10", "starting_structure": "a calculated one from the Alexandria database"}, "ground_state": {"method": "r²SCAN+rVV10", "program": "dft", "energy_above_hull_meV_per_atom": 141, "magnetic_order": "none"}, "notes_on_the_results": {"notes": ["By Löwdin's projections, Br1's p orbital along the axis of Vzz holds 1.64 electrons, and the two across it 1.84 each on average; Br2's p orbital along the axis of Vzz holds 1.86 electrons, and the two across it 1.74 each on average; Br3's p orbital along the axis of Vzz holds 1.67 electrons, and the two across it 1.84 each on average. These counts move charge from anions to cations, so they compare only between sites with like neighbours, and to about 0.03 electron. In our tests an imbalance of under 0.2 electron followed the gradient poorly."]}, "run_times": {"this_property": ["r²SCAN+rVV10 single point with electric field gradients (7 atoms, 144 k-points): 23 s on 4 vCPUs (Intel Xeon).", "r²SCAN+rVV10 single point (7 atoms, 144 k-points): 27 s on 4 vCPUs (Intel Xeon).", "Together these used 3.3 vCPU-minutes."]}}